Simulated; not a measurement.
{"formula": "Ba2CaGa", "space_group": "P4/mmm", "property": "electric field gradients and quadrupole couplings", "method": {"name": "r²SCAN", "program": "dft", "known_error": "In our tests on 74 crystals, 83 quadrupole couplings of various elements lay typically 10% from the measured ones, and within 25% four times in five, though small ones can be far off."}, "notes": ["The gradients are for atoms at rest. Vzz is the tensor's principal value of largest size. A coupling is the size of eQVzz/h, for the isotope's tabulated quadrupole moment Q (Stone, IAEA, INDC(NDS)-0833, 2021)."], "caution": "Some of these results are doubtful; see the notes after them.", "structure": {"cell": {"a": 4.135, "c": 10.214}, "sites": [["Ba", "2g", 0, 0, 0.3158], ["Ca", "1c", 0.5, 0.5, 0], ["Ga", "1d", 0.5, 0.5, 0.5]], "relaxed_in": "r²SCAN", "starting_structure": "a calculated one from the Alexandria database"}, "values": {"sites": {"Ba": {"Vzz_1e21_V_per_m2": 1.35, "asymmetry": 0.0, "isotope": "137Ba", "quadrupole_coupling_size_MHz": 7.68, "highest_NQR_line_MHz": 3.84}, "Ca": {"Vzz_1e21_V_per_m2": 1.18, "asymmetry": 0.0, "isotope": "43Ca", "quadrupole_coupling_size_MHz": 1.16, "highest_NQR_line_MHz": 0.249}, "Ga": {"Vzz_1e21_V_per_m2": -1.88, "asymmetry": 0.0, "Vzz_axis": "along c", "isotope": "69Ga", "quadrupole_coupling_size_MHz": 7.77, "highest_NQR_line_MHz": 3.88}}}, "ground_state": {"method": "r²SCAN", "program": "dft", "energy_above_hull_meV_per_atom": 66, "magnetic_order": "none"}, "notes_on_the_results": {"notes": ["By Löwdin's projections, Ga's p orbital along the axis of Vzz holds 0.80 electrons, and the two across it 0.64 each on average. These counts move charge from anions to cations, so they compare only between sites with like neighbours, and to about 0.03 electron. In our tests an imbalance of under 0.2 electron followed the gradient poorly.", "At Ba and Ca, a coarser mesh of k-points may change the gradient by up to a quarter, or by 0.04 × 10²¹ V/m² where it is small."]}, "run_times": {"this_property": ["r²SCAN single point with electric field gradients (4 atoms, 5,776 k-points): 14 s on 16 vCPUs (AMD EPYC).", "r²SCAN single point with electric field gradients (4 atoms, 2,250 k-points): 26 s on 4 vCPUs (AMD EPYC).", "r²SCAN single point (4 atoms, 1,280 k-points): 20 s on 4 vCPUs (AMD EPYC).", "Together these used 6.8 vCPU-minutes."]}}